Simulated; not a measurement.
{"formula": "Ag2HfS3", "space_group": "C2/m", "property": "spin–orbit splittings at the band edges", "method": {"name": "r²SCAN with spin–orbit coupling", "program": "dft", "known_error": "In our tests on 11 semiconductors with no atom heavier than tellurium, r²SCAN's split-off energies were typically 5% under the measured ones (in Carrier and Wei, arXiv:cond-mat/0403409), while its gaps are usually too narrow, and its spin splittings have had only one test against measurement (Sakano et al., arXiv:1205.3005)."}, "notes": ["The bands, and so the gap, were made self-consistent with spin–orbit coupling, with no atom moved.", "The crystal has an inversion, which with time reversal keeps every level twofold, so no band's spins are split.", "Coordinates of k are in the reciprocal axes of the conventional cell.", "The remaining notes are on the crystal's structure and ground state.", "r²SCAN puts Cu's and Ag's filled d levels too high, so such a compound's gap is typically 0.6 to 1.1 eV too narrow, and can close."], "caution": "The crystal's structure or ground state is in some doubt; see the notes after the results.", "structure": {"cell": {"a": 6.581, "b": 11.407, "c": 6.738, "beta": 109.05}, "sites": [["Ag", "2a", 0, 0, 0], ["Ag", "2d", 0, 0.5, 0.5], ["Ag", "4g", 0, 0.3459, 0], ["Hf", "4h", 0, 0.1697, 0.5], ["S", "4i", 0.2122, 0, 0.7308], ["S", "8j", 0.2417, 0.1819, 0.2705]], "relaxed_in": "r²SCAN", "starting_structure": "a calculated one from the Alexandria database"}, "values": {"r²SCAN_gap_without_the_coupling_eV": 1.43, "r²SCAN_gap_with_the_coupling_eV": 1.42, "valence_top_at": "zone-boundary point k = (0, 1, 0)", "conduction_bottom_at": "near k = (0, 0.83, 0)", "valence_spin_splitting_meV": 0, "valence_spin_splitting_coefficient_α_eV_Å": 0, "conduction_spin_splitting_meV": 0, "conduction_spin_splitting_coefficient_α_eV_Å": 0}, "ground_state": {"method": "r²SCAN", "program": "dft", "energy_above_hull_meV_per_atom": 58, "magnetic_order": "none"}, "notes_on_the_results": {"notes": ["Without the coupling, neither edge is a threefold level that lies clear of the other bands, so no split-off energy is given.", "The remaining notes are on the crystal's structure and ground state.", "Another structure of this formula, a measured one (COD 1509813) in space group Cmce, lies 51 meV per atom below the crystal."]}, "run_times": {"this_property": ["r²SCAN+SOC single point with band energies (12 atoms, 36 k-points, with a search for the band edges over many further k-points): 16 s on 16 vCPUs (AMD EPYC)."]}}